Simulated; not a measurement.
{"material": "amorphous Sc₀.₆Ga₀.₄O₁.₅ on monolayer WSe₂", "family": "amorphous insulators on monolayer channels", "design": {"channel": "WSe2", "host": "Sc", "guest": "Ga", "share": 0.4, "nitrogen": 0}, "what": "one periodic stack of amorphous Sc₀.₆Ga₀.₄O₁.₅ and monolayer WSe₂, with two interfaces", "formula": "Ga21Sc31W12H8O82Se24", "method": "A stack is periodic, with one perfect trigonal prismatic sheet of 12 formula units between the two faces of a film of the insulator. The film was melted and quenched alone by the learned potential PET-MAD, with every mass set to 25 u, and four hydrogens on each face, which extra anions balance (two H₂O in an oxide). Restraints kept it within 21 Å, the anions apart, and each hydrogen on an anion near its face. That potential, with D3's dispersion, laid the sheet on the film and set the stack's height. Then r²SCAN+rVV10 relaxed its atoms for up to about eight steps at Γ, and r²SCAN at one other k-point lined up the sheet and the film's middle by the potentials at their atoms. The insulator's edges are medians over 6 cells of the glass alone, which PET-MAD quenched and r²SCAN relaxed. They are from PBE0 with 1/ε∞ of exact exchange, in one snapshot of PET-MAD's zero-point and 300 K vibrations. The sheet is cut from the 2H crystal, as r²SCAN+rVV10 relaxes that. Its edges are the free sheet's in HSE06, each moved as spin–orbit coupling moves r²SCAN's. The code is our DFT code, but for the crystal, the spin–orbit shifts and the glass's ε∞, which are VASP's.", "check_against_measurements": {"summary": "This method failed its check, against 20 barriers for holes by photoemission on MoS₂ and WS₂ of one or more layers. A change of insulator was 1.31 eV off (root mean square), where 0.5 was allowed and predicting no change gives 1.28. The values were 1.0 eV off, and the worst, one each of TiO₂ and ZnO, 2.5 eV. Three changes of channel on silica were 0.95 eV off, against 0.57. Six conduction edges by internal photoemission were from 0.4 eV too low to 1.4 eV too high. These figures are from before hydrogen was tethered to the anions in the melt. The channel's gap, which the barrier for electrons subtracts, is unchecked, as are the density, the permittivity and the bonds.", "properties": {}}, "caveats": ["The barriers rest on the dipoles of the film's faces, which the potential and the assumed amount of hydrogen set, and the standard errors leave that out. The potential feels no long-range field, and nothing keeps a film unpolarised. So a stack's barriers are for the film's middle, between faces whose own can differ by 2 eV. An insulator that is grown on a sheet may meet it quite differently, and its screening of the sheet's gap isn't included.", "A stack has a gap if r²SCAN gives it over 0.3 eV at its one k-point. The others are averaged in, and the mean is unsound if they are the majority.", "By our own rule, a cell is partly crystallised if its cations' strongest Bragg peak is over half a perfect crystal's. Glassy ones have 0.15 to 0.4 of it, and some lie between.", "The hybrid's gaps of these glasses can miss those of real films by about 2 eV either way. Silica's is 9.9 eV against a measured 8.9 (Afanas'ev and Stesmans, 2000).", "The quick quench leaves defects in some films, such as molecules of water, or silicon with under four anions."], "this_stack": {"electron_barrier_ev": 0.786, "hole_barrier_ev": 2.881, "r2scan_gap_at_one_k_point_ev": 2.212}, "mean_of_all_stacks": {"electron_barrier_ev": 1.123, "hole_barrier_ev": 2.538, "percent_with_a_gap": 100.0}, "partly_crystallised": false, "strongest_bragg_peak_of_the_cations": 0.32, "closest_pair_across_without_hydrogen": {"atoms": "Se–O", "angstrom": 2.94}, "hydrogens_on_no_anion": 0, "oxygens_with_two_or_more_hydrogens": 0, "quench_ps": 14.7, "structure_from_learned_potential": {"lattice_angstrom": [[11.424, 0.0, 0.0], [-5.712, 9.894, 0.0], [0.0, 0.0, 24.013]], "sites_fractional": [["W", 0.144, 0.6588, 0.0671], ["Se", 0.8114, 0.3252, 0.9978], ["Se", 0.8114, 0.3248, 0.1366], ["W", 0.3108, 0.9923, 0.0673], ["Se", 0.9777, 0.6592, 0.998], ["Se", 0.9782, 0.6596, 0.1367], ["W", 0.1435, 0.1583, 0.0671], ["Se", 0.8107, 0.8238, 0.9975], ["Se", 0.8113, 0.8256, 0.1362], ["W", 0.3109, 0.492, 0.0676], ["Se", 0.9781, 0.1589, 0.9971], ["Se", 0.9771, 0.1581, 0.1362], ["W", 0.4781, 0.8256, 0.0675], ["Se", 0.1452, 0.4925, 0.9979], ["Se", 0.1441, 0.4922, 0.1364], ["W", 0.4763, 0.3242, 0.0678], ["Se", 0.1445, 0.992, 0.9979], ["Se", 0.144, 0.9922, 0.1365], ["W", 0.645, 0.6592, 0.0675], ["Se", 0.3111, 0.3254, 0.9983], ["Se", 0.31, 0.3247, 0.1369], ["W", 0.8122, 0.9917, 0.0665], ["Se", 0.4783, 0.6594, 0.9987], ["Se", 0.4782, 0.659, 0.1367], ["W", 0.645, 0.1584, 0.067], ["Se", 0.3116, 0.8258, 0.998], ["Se", 0.3111, 0.8257, 0.1364], ["W", 0.8127, 0.4923, 0.0674], ["Se", 0.478, 0.1589, 0.998], ["Se", 0.4776, 0.1587, 0.1359], ["W", 0.9775, 0.8255, 0.0671], ["Se", 0.6434, 0.4899, 0.9999], ["Se", 0.6446, 0.4916, 0.1363], ["W", 0.9781, 0.3251, 0.067], ["Se", 0.6443, 0.9913, 0.9977], ["Se", 0.6463, 0.9916, 0.1357], ["O", 0.4277, 0.8681, 0.5893], ["Sc", 0.5528, 0.7529, 0.7577], ["O", 0.1087, 0.0497, 0.3711], ["O", 0.4108, 0.4223, 0.455], ["Sc", 0.4961, 0.8129, 0.5168], ["Sc", 0.0903, 0.56, 0.3437], ["O", 0.4855, 0.1024, 0.7808], ["O", 0.3347, 0.3209, 0.3474], ["O", 0.829, 0.8911, 0.2658], ["O", 0.9996, 0.9645, 0.8174], ["O", 0.0329, 0.6491, 0.524], ["O", 0.1396, 0.7522, 0.7461], ["Sc", 0.3818, 0.5105, 0.5233], ["O", 0.1919, 0.6381, 0.6358], ["O", 0.2179, 0.3584, 0.5565], ["O", 0.3974, 0.7729, 0.7289], ["O", 0.8046, 0.6807, 0.5791], ["O", 0.3576, 0.9773, 0.6787], ["Sc", 0.4072, 0.7114, 0.6472], ["Sc", 0.8769, 0.6158, 0.4167], ["O", 0.4788, 0.9244, 0.45], ["O", 0.1445, 0.798, 0.4158], ["O", 0.2378, 0.9415, 0.5328], ["Ga", 0.4365, 0.0743, 0.2921], ["Sc", 0.7667, 0.5438, 0.7274], ["Sc", 0.332, 0.504, 0.3915], ["Ga", 0.1594, 0.9358, 0.465], ["Sc", 0.5265, 0.1339, 0.4453], ["O", 0.7087, 0.7929, 0.814], ["Ga", 0.5083, 0.2686, 0.7598], ["O", 0.9765, 0.885, 0.4718], ["Sc", 0.1624, 0.1478, 0.7908], ["O", 0.9787, 0.5133, 0.8822], ["Sc", 0.304, 0.1352, 0.5523], ["Sc", 0.09, 0.6232, 0.8174], ["O", 0.0285, 0.2096, 0.814], ["O", 0.7801, 0.4514, 0.489], ["O", 0.614, 0.7974, 0.6772], ["Ga", 0.8112, 0.5029, 0.8565], ["O", 0.7621, 0.4788, 0.3587], ["O", 0.9755, 0.1432, 0.5555], ["O", 0.8314, 0.2483, 0.7482], ["Ga", 0.034, 0.3062, 0.2987], ["Sc", 0.8828, 0.9562, 0.5273], ["Sc", 0.1368, 0.4488, 0.5994], ["O", 0.1838, 0.4546, 0.3244], ["O", 0.2625, 0.8106, 0.8381], ["Sc", 0.0248, 0.1319, 0.6366], ["O", 0.5508, 0.6013, 0.3599], ["Sc", 0.5844, 0.4232, 0.4795], ["O", 0.2615, 0.6473, 0.3967], ["Ga", 0.498, 0.0304, 0.6277], ["Ga", 0.9381, 0.9495, 0.4048], ["Ga", 0.0907, 0.245, 0.4964], ["O", 0.3468, 0.9151, 0.3351], ["O", 0.4979, 0.0113, 0.2368], ["O", 0.4635, 0.1633, 0.605], ["Ga", 0.9221, 0.8006, 0.6353], ["O", 0.9123, 0.3599, 0.3089], ["O", 0.0755, 0.4562, 0.7913], ["O", 0.7906, 0.1154, 0.8568], ["Sc", 0.1497, 0.8944, 0.3403], ["O", 0.6958, 0.9008, 0.502], ["O", 0.4675, 0.6664, 0.4597], ["O", 0.7712, 0.389, 0.5923], ["O", 0.9299, 0.0967, 0.4473], ["O", 0.4843, 0.5252, 0.8858], ["O", 0.097, 0.7134, 0.2949], ["Sc", 0.2013, 0.7673, 0.5696], ["O", 0.0714, 0.7827, 0.6278], ["O", 0.8784, 0.7513, 0.708], ["Ga", 0.7407, 0.3078, 0.3423], ["O", 0.6755, 0.0931, 0.6495], ["O", 0.6869, 0.1613, 0.3883], ["O", 0.7456, 0.8722, 0.3899], ["Sc", 0.7331, 0.0432, 0.439], ["O", 0.2696, 0.6344, 0.531], ["Ga", 0.8078, 0.3154, 0.525], ["Ga", 0.6269, 0.7054, 0.4259], ["O", 0.0001, 0.3141, 0.6529], ["Sc", 0.0273, 0.2992, 0.7401], ["O", 0.7522, 0.3232, 0.8434], ["O", 0.6555, 0.3272, 0.7018], ["O", 0.1706, 0.3989, 0.448], ["O", 0.8965, 0.9348, 0.6116], ["Sc", 0.7507, 0.7474, 0.3165], ["O", 0.4642, 0.2244, 0.5012], ["Sc", 0.9347, 0.3231, 0.8524], ["O", 0.9102, 0.6271, 0.7979], ["Ga", 0.1984, 0.1711, 0.3103], ["O", 0.514, 0.6825, 0.5757], ["O", 0.321, 0.0458, 0.4221], ["O", 0.436, 0.536, 0.7598], ["O", 0.6628, 0.5667, 0.272], ["O", 0.631, 0.5394, 0.667], ["O", 0.3219, 0.5064, 0.6506], ["O", 0.19, 0.1486, 0.4885], ["O", 0.1882, 0.0112, 0.7437], ["O", 0.9922, 0.3886, 0.5301], ["O", 0.919, 0.7819, 0.3618], ["O", 0.3617, 0.2688, 0.8081], ["Ga", 0.6238, 0.6228, 0.603], ["O", 0.0603, 0.1762, 0.2743], ["Sc", 0.5756, 0.3553, 0.6289], ["Ga", 0.2842, 0.0912, 0.6789], ["O", 0.5349, 0.3053, 0.4063], ["O", 0.2647, 0.0632, 0.2847], ["Sc", 0.011, 0.8323, 0.7692], ["O", 0.7157, 0.6237, 0.4547], ["O", 0.532, 0.4572, 0.5612], ["O", 0.905, 0.0632, 0.7106], ["O", 0.6217, 0.4452, 0.7904], ["O", 0.9847, 0.5173, 0.4112], ["Sc", 0.8487, 0.0106, 0.8075], ["O", 0.576, 0.2543, 0.3009], ["Ga", 0.7244, 0.9845, 0.6904], ["Sc", 0.3267, 0.2253, 0.4244], ["O", 0.9117, 0.5145, 0.6891], ["O", 0.6898, 0.1519, 0.4985], ["Sc", 0.3399, 0.9033, 0.7567], ["Ga", 0.8604, 0.5652, 0.5512], ["Ga", 0.3311, 0.8337, 0.4029], ["Sc", 0.6764, 0.1449, 0.8007], ["O", 0.4122, 0.2813, 0.6939], ["Sc", 0.5605, 0.4194, 0.3361], ["Sc", 0.1118, 0.5381, 0.4729], ["O", 0.6611, 0.9669, 0.7653], ["O", 0.7586, 0.6102, 0.8907], ["Ga", 0.4725, 0.4533, 0.8181], ["Ga", 0.0756, 0.6638, 0.6802], ["O", 0.1872, 0.1069, 0.6226], ["Sc", 0.8122, 0.3099, 0.6712], ["O", 0.1755, 0.2583, 0.718], ["Ga", 0.3459, 0.4066, 0.7034], ["H", 0.7131, 0.5493, 0.2443], ["H", 0.8951, 0.9845, 0.259], ["H", 0.1593, 0.739, 0.264], ["H", 0.5852, 0.0839, 0.226], ["H", 0.417, 0.4582, 0.9103], ["H", 0.2947, 0.8439, 0.875], ["H", 0.6621, 0.5676, 0.8977], ["H", 0.7294, 0.7377, 0.8385]]}, "structure_after_r2scan": {"lattice_angstrom": [[11.424, 0.0, 0.0], [-5.712, 9.894, 0.0], [0.0, 0.0, 24.013]], "sites_fractional": [["W", 0.0654, 0.5695, 0.0738], ["Se", 0.7324, 0.2374, 0.0029], ["Se", 0.7319, 0.2365, 0.1415], ["W", 0.2312, 0.9036, 0.0727], ["Se", 0.9006, 0.5707, 0.0043], ["Se", 0.898, 0.5701, 0.1431], ["W", 0.0652, 0.07, 0.0728], ["Se", 0.7324, 0.7374, 0.0033], ["Se", 0.7314, 0.7373, 0.1423], ["W", 0.2314, 0.4025, 0.0733], ["Se", 0.899, 0.0702, 0.0028], ["Se", 0.8981, 0.0699, 0.1421], ["W", 0.3992, 0.7375, 0.0729], ["Se", 0.0656, 0.4037, 0.0035], ["Se", 0.0649, 0.402, 0.1432], ["W", 0.3985, 0.2367, 0.0723], ["Se", 0.0643, 0.9029, 0.0031], ["Se", 0.0652, 0.9038, 0.1427], ["W", 0.5658, 0.5702, 0.0727], ["Se", 0.2315, 0.2368, 0.003], ["Se", 0.2325, 0.236, 0.1425], ["W", 0.7318, 0.9035, 0.0724], ["Se", 0.3976, 0.5694, 0.0041], ["Se", 0.3992, 0.5703, 0.1425], ["W", 0.5648, 0.0692, 0.0722], ["Se", 0.231, 0.7359, 0.0036], ["Se", 0.2328, 0.738, 0.1427], ["W", 0.7323, 0.4041, 0.0727], ["Se", 0.3979, 0.0694, 0.0027], ["Se", 0.3985, 0.0704, 0.1415], ["W", 0.8984, 0.7368, 0.0731], ["Se", 0.5657, 0.4036, 0.003], ["Se", 0.5647, 0.4029, 0.1422], ["W", 0.8991, 0.2367, 0.0726], ["Se", 0.565, 0.9028, 0.0025], ["Se", 0.566, 0.9034, 0.142], ["O", 0.4479, 0.8901, 0.5882], ["Sc", 0.5735, 0.7767, 0.7559], ["O", 0.1239, 0.0639, 0.3689], ["O", 0.4283, 0.443, 0.4555], ["Sc", 0.5177, 0.8357, 0.5152], ["Sc", 0.1064, 0.5784, 0.3428], ["O", 0.5046, 0.127, 0.7789], ["O", 0.3512, 0.3393, 0.347], ["O", 0.8506, 0.9134, 0.2641], ["O", 0.0228, 0.9942, 0.8163], ["O", 0.0559, 0.6683, 0.5256], ["O", 0.1596, 0.7782, 0.7466], ["Sc", 0.4039, 0.5328, 0.5243], ["O", 0.2133, 0.6613, 0.6364], ["O", 0.2364, 0.377, 0.5548], ["O", 0.4192, 0.7973, 0.7265], ["O", 0.8269, 0.6991, 0.5798], ["O", 0.3774, 0.999, 0.6772], ["Sc", 0.429, 0.7342, 0.6455], ["Sc", 0.8925, 0.6361, 0.4142], ["O", 0.4945, 0.9436, 0.4487], ["O", 0.1606, 0.8202, 0.4136], ["O", 0.2557, 0.9622, 0.5305], ["Ga", 0.4558, 0.0924, 0.2917], ["Sc", 0.7887, 0.569, 0.7274], ["Sc", 0.3485, 0.5236, 0.3904], ["Ga", 0.1771, 0.96, 0.4626], ["Sc", 0.545, 0.1546, 0.4436], ["O", 0.736, 0.8198, 0.8086], ["Ga", 0.531, 0.2955, 0.7597], ["O", 0.9925, 0.9034, 0.4695], ["Sc", 0.1851, 0.175, 0.7895], ["O", 0.9988, 0.5322, 0.8799], ["Sc", 0.3235, 0.1561, 0.551], ["Sc", 0.1138, 0.6508, 0.8182], ["O", 0.0519, 0.239, 0.81], ["O", 0.8006, 0.4745, 0.4891], ["O", 0.6358, 0.8193, 0.6757], ["Ga", 0.831, 0.5231, 0.8567], ["O", 0.7798, 0.4981, 0.3568], ["O", 0.993, 0.1649, 0.5528], ["O", 0.8595, 0.2727, 0.7471], ["Ga", 0.0526, 0.3259, 0.2974], ["Sc", 0.902, 0.9782, 0.5245], ["Sc", 0.1585, 0.4748, 0.596], ["O", 0.2014, 0.4745, 0.3236], ["O", 0.2934, 0.8327, 0.837], ["Sc", 0.0464, 0.1563, 0.6337], ["O", 0.5646, 0.6188, 0.3588], ["Sc", 0.6043, 0.445, 0.4789], ["O", 0.2771, 0.6666, 0.397], ["Ga", 0.5186, 0.0531, 0.6265], ["Ga", 0.9525, 0.9654, 0.4021], ["Ga", 0.1104, 0.2662, 0.4948], ["O", 0.3606, 0.9318, 0.3337], ["O", 0.5364, 0.0327, 0.244], ["O", 0.4851, 0.186, 0.6033], ["Ga", 0.9459, 0.8249, 0.6338], ["O", 0.9306, 0.3789, 0.3089], ["O", 0.1008, 0.4885, 0.7873], ["O", 0.813, 0.142, 0.8531], ["Sc", 0.1657, 0.9118, 0.3367], ["O", 0.7151, 0.9249, 0.4997], ["O", 0.4854, 0.687, 0.4595], ["O", 0.7918, 0.408, 0.5919], ["O", 0.9471, 0.1148, 0.444], ["O", 0.5209, 0.5832, 0.8767], ["O", 0.1046, 0.7268, 0.2942], ["Sc", 0.2228, 0.7915, 0.5699], ["O", 0.0964, 0.8087, 0.6282], ["O", 0.9003, 0.7755, 0.7065], ["Ga", 0.7573, 0.3274, 0.34], ["O", 0.6962, 0.1165, 0.6485], ["O", 0.7011, 0.1796, 0.3855], ["O", 0.7592, 0.8906, 0.3877], ["Sc", 0.7515, 0.0637, 0.4354], ["O", 0.2887, 0.6497, 0.5325], ["Ga", 0.827, 0.3356, 0.5233], ["Ga", 0.6422, 0.724, 0.4239], ["O", 0.0221, 0.3391, 0.6503], ["Sc", 0.0572, 0.3327, 0.7365], ["O", 0.7724, 0.3479, 0.8363], ["O", 0.6788, 0.3504, 0.7024], ["O", 0.1854, 0.4171, 0.4458], ["O", 0.9197, 0.9573, 0.6085], ["Sc", 0.764, 0.7671, 0.3137], ["O", 0.4818, 0.2455, 0.4995], ["Sc", 0.9545, 0.3474, 0.8458], ["O", 0.9289, 0.6556, 0.8], ["Ga", 0.216, 0.1888, 0.3097], ["O", 0.5402, 0.7081, 0.5745], ["O", 0.3412, 0.0684, 0.4209], ["O", 0.4568, 0.5612, 0.7552], ["O", 0.6801, 0.5858, 0.2703], ["O", 0.6506, 0.5602, 0.6668], ["O", 0.346, 0.5291, 0.6457], ["O", 0.2066, 0.1661, 0.4868], ["O", 0.2083, 0.0363, 0.7427], ["O", 0.0113, 0.4092, 0.5285], ["O", 0.9302, 0.7998, 0.3598], ["O", 0.3843, 0.2974, 0.8072], ["Ga", 0.6463, 0.6452, 0.6028], ["O", 0.0774, 0.1946, 0.2739], ["Sc", 0.5989, 0.3772, 0.6285], ["Ga", 0.305, 0.1136, 0.6781], ["O", 0.5555, 0.3295, 0.4058], ["O", 0.284, 0.0826, 0.2836], ["Sc", 0.0295, 0.8577, 0.7689], ["O", 0.7321, 0.6436, 0.4524], ["O", 0.5542, 0.4788, 0.5612], ["O", 0.927, 0.0857, 0.7071], ["O", 0.6423, 0.4735, 0.7894], ["O", 0.0032, 0.5402, 0.4111], ["Sc", 0.8724, 0.0398, 0.8041], ["O", 0.5915, 0.2749, 0.2999], ["Ga", 0.7463, 0.0067, 0.6878], ["Sc", 0.3482, 0.2484, 0.424], ["O", 0.933, 0.5391, 0.6886], ["O", 0.7089, 0.1735, 0.4958], ["Sc", 0.3619, 0.9266, 0.7557], ["Ga", 0.883, 0.5846, 0.5517], ["Ga", 0.3465, 0.8537, 0.4017], ["Sc", 0.6963, 0.1685, 0.7973], ["O", 0.435, 0.3036, 0.6924], ["Sc", 0.5775, 0.4387, 0.334], ["Sc", 0.1315, 0.5596, 0.4717], ["O", 0.6824, 0.992, 0.7622], ["O", 0.7664, 0.5973, 0.9044], ["Ga", 0.4924, 0.482, 0.8155], ["Ga", 0.098, 0.688, 0.6808], ["O", 0.2087, 0.1294, 0.6214], ["Sc", 0.8352, 0.3332, 0.6703], ["O", 0.1997, 0.284, 0.7154], ["Ga", 0.3706, 0.4307, 0.6993], ["H", 0.7339, 0.5695, 0.2438], ["H", 0.9184, 0.0079, 0.2608], ["H", 0.1423, 0.7396, 0.2571], ["H", 0.6169, 0.1106, 0.2301], ["H", 0.4529, 0.5412, 0.9053], ["H", 0.3322, 0.8654, 0.8731], ["H", 0.6753, 0.5809, 0.8975], ["H", 0.7486, 0.7676, 0.8372]]}, "definitions": "The barrier for holes is the channel's valence edge less the insulator's, and that for electrons is the insulator's conduction edge less the channel's. By our own rule, the glass's valence edge passes over one filled level for every 20 anions, which in oxides usually puts it 0.2 to 0.7 eV under the highest, and with nitrogen can put it further. Its conduction edge passes over up to as many empty levels that are spread over fewer than ten atoms.", "run_times": ["r²SCAN and HSE06 on the channel in our DFT code, 2 runs (3 to 12 atoms): 24 to 45 s each on 16 vCPUs (AMD EPYC, Intel Xeon).", "melt, quench and vibrations of the glass with PET-MAD, 6 runs (115 atoms): 1,354 to 2,599 s each on 4 vCPUs (AMD EPYC, Intel Xeon).", "r²SCAN relaxation of the glass in our DFT code, 6 runs (115 atoms): 100 to 635 s each on 16 vCPUs (AMD EPYC, Intel Xeon).", "levels of the glass in our DFT code, once with HSE06 and twice with dielectric-dependent PBE0, 6 runs (115 atoms): 388 to 642 s each on 16 vCPUs (AMD EPYC).", "melt and quench of the film with PET-MAD, 16 runs (142 atoms): 1,538 to 1,865 s each on 4 vCPUs (AMD EPYC, Intel Xeon).", "relaxation of the sheet on the film with PET-MAD and D3, 16 runs (178 atoms): 248 to 851 s each on 4 vCPUs (AMD EPYC, Intel Xeon).", "r²SCAN+rVV10 relaxation of the stack in our DFT code, 16 runs (178 atoms): 82 to 169 s each on 16 vCPUs (AMD EPYC, Intel Xeon)."]}